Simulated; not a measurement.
{"formula": "CuAuAl2O4", "space_group": "P-6m2", "property": "phonon spectrum", "method": {"name": "harmonic phonons by finite displacements in r²SCAN", "program": "The DFT code for the forces and phonopy 4.13 for the interpolation, with our own scripts for the force constants and sums", "known_error": "In our tests of r²SCAN on insulators without moments, the highest optical frequency at Γ, without any longitudinal shift, was typically 1.3% from the measured one (91 crystals) and the entropy at 298 K 1.2% (62), with nine in ten within about 6 and 4%, but one soft polar mode was 30% too low."}, "notes": ["The force constants are from frozen waves at 8 distinct wavevectors, on a superlattice that is at least 11 Å across.", "The LO–TO splitting is from Born charges and ε∞ found by perturbation theory with r²SCAN.", "The optical frequencies at Γ are without the shift of the longitudinal modes.", "The sums over the modes are given whether or not the crystal survives to each temperature, and leave out anharmonicity and thermal expansion.", "An instability between the calculated wavevectors could be missed, as could a weak one to a uniform strain.", "The Debye temperature is that of a Debye spectrum with the same mean frequency, and can lie far from the usual one, which rests on the sound waves.", "The dispersion's lines are in the reciprocal axes of the conventional cell, and run from Γ up to the wave that doubles the primitive cell. A point with * is interpolated, which is least sure for the lowest branches, and can make a real mode imaginary. At ζ = 0 the longitudinal modes have their shift for that direction.", "The values leave out spin–orbit coupling.", "The remaining notes are on the crystal's structure and ground state.", "r²SCAN binds monovalent Cu in oxides too weakly against divalent Cu and the metal, by about 0.1 eV for each Cu atom in our test against measurement. So it makes Cu₂O unstable against CuO and Cu, though the real one is stable.", "r²SCAN puts Cu's and Ag's filled d levels too high, so such a compound's gap is typically 0.8 to 1.5 eV too narrow, and can close."], "values": {"has_imaginary_modes": false, "highest_frequency_cm-1": 851, "optical_frequencies_at_gamma_cm-1": [72, 72, 78, 78, 146, 146, 200, 318, 420, 420, 420, 436, 436, 488, 488, 497, 497, 657, 738, 782, 830], "highest_longitudinal_frequency_at_gamma_cm-1": 851, "frequencies_at_zone_boundary_cm-1": {"A": [30, 30, 38, 38, 102, 105, 105, 138, 138, 143, 351, 404, 426, 426, 429, 429, 492, 492, 494, 494, 751, 757, 836, 848], "M": [90, 106, 113, 122, 155, 229, 305, 312, 322, 326, 387, 409, 461, 493, 521, 529, 531, 539, 598, 605, 639, 655, 684, 713], "L": [90, 105, 113, 124, 155, 230, 306, 310, 323, 324, 396, 400, 455, 504, 511, 534, 535, 538, 599, 604, 634, 656, 689, 711]}, "dispersion_cm-1": {"(ζ, 0, 0)": {"ζ = 0": [0, 0, 0, 72, 72, 78, 78, 146, 148, 200, 318, 420, 420, 420, 435, 436, 488, 488, 497, 617, 657, 738, 782, 830], "ζ = 1/8*": [39, 51, 75, 91, 100, 131, 170, 172, 212, 215, 310, 409, 421, 436, 444, 458, 493, 502, 554, 623, 644, 712, 755, 774], "ζ = 1/4": [72, 85, 106, 106, 114, 192, 217, 236, 305, 340, 357, 390, 416, 432, 479, 483, 508, 517, 587, 590, 648, 664, 730, 757], "ζ = 3/8*": [85, 106, 111, 114, 144, 211, 288, 299, 308, 340, 401, 419, 455, 462, 487, 506, 523, 533, 578, 591, 657, 661, 704, 730], "ζ = 1/2": [90, 106, 113, 122, 155, 229, 305, 312, 322, 326, 387, 409, 461, 493, 521, 529, 531, 539, 598, 605, 639, 655, 684, 713]}, "(ζ, ζ, 0)": {"ζ = 0": [0, 0, 0, 72, 72, 78, 78, 146, 148, 200, 318, 420, 420, 420, 435, 436, 488, 488, 497, 617, 657, 738, 782, 830], "ζ = 1/6*": [82, 96, 106, 108, 122, 195, 264, 272, 316, 360, 379, 385, 451, 461, 464, 473, 493, 502, 603, 613, 640, 652, 721, 749], "ζ = 1/4": [105, 108, 110, 118, 141, 219, 301, 316, 380, 390, 442, 455, 473, 485, 488, 493, 504, 506, 600, 601, 634, 649, 686, 715], "ζ = 1/3*": [107, 108, 121, 130, 130, 234, 292, 296, 434, 456, 478, 479, 486, 491, 494, 496, 503, 516, 568, 578, 624, 652, 676, 700], "ζ = 1/2": [90, 106, 113, 122, 155, 229, 305, 312, 322, 326, 387, 409, 461, 493, 521, 529, 531, 539, 598, 605, 639, 655, 684, 713]}, "(0, 0, ζ)": {"ζ = 0": [0, 0, 0, 72, 72, 78, 78, 146, 146, 201, 318, 420, 420, 421, 435, 435, 488, 488, 497, 497, 738, 772, 830, 851], "ζ = 1/8*": [8, 8, 30, 64, 64, 86, 86, 145, 145, 194, 323, 419, 421, 421, 435, 435, 488, 488, 496, 496, 739, 771, 831, 851], "ζ = 1/4*": [16, 16, 54, 54, 60, 95, 95, 143, 143, 177, 334, 414, 422, 422, 433, 433, 489, 489, 496, 496, 742, 767, 833, 850], "ζ = 3/8*": [24, 24, 45, 45, 87, 102, 102, 140, 140, 156, 346, 407, 424, 424, 431, 431, 491, 491, 494, 494, 747, 761, 835, 848], "ζ = 1/2": [30, 30, 38, 38, 102, 105, 105, 138, 138, 143, 351, 404, 426, 426, 429, 429, 492, 492, 494, 494, 751, 757, 836, 848]}}, "density_of_states": {"bin_width_cm-1": 50, "percent_of_modes": [0, 6, 15, 3, 4, 3, 9, 4, 10, 12, 10, 6, 6, 6, 5, 1, 0]}, "mean_frequency_cm-1": 400, "mean_frequency_by_element_cm-1": {"Cu": 172, "Au": 117, "Al": 420, "O": 518}, "debye_temperature_of_the_mean_frequency_K": 767, "widest_gap_cm-1": 0, "zero_point_energy_meV_per_atom": 74.4, "vibrational_free_energy_meV_per_atom": {"50 K": 74, "100 K": 73, "200 K": 65, "298 K": 50, "600 K": -29, "1000 K": -188}, "vibrational_entropy_J_per_K_mol_atoms": {"50 K": 1.3, "100 K": 4.4, "200 K": 11.1, "298 K": 17.4, "600 K": 31.9, "1000 K": 43.9}, "isochoric_heat_capacity_J_per_K_mol_atoms": {"50 K": 2.8, "100 K": 6.5, "200 K": 13.5, "298 K": 17.9, "600 K": 22.7, "1000 K": 24.1}, "isochoric_specific_heat_at_298_K_J_per_g_K": 0.379, "mean_on_site_force_constant_N_per_m": {"Cu": 171, "Au": 200, "Al": 312, "O": 272}, "rms_displacement_along_one_axis_at_298_K_Å": {"Cu": 0.089, "Au": 0.064, "Al": 0.059, "O": 0.064}, "rms_displacement_along_one_axis_at_0_K_Å": {"Cu": 0.045, "Au": 0.029, "Al": 0.042, "O": 0.048}, "rms_displacement_by_axis_at_298_K_Å": {"Cu": {"c": 0.055, "perpendicular to c": 0.102}, "Au": {"c": 0.058, "perpendicular to c": 0.067}, "Al": {"c": 0.064, "perpendicular to c": 0.057}, "O": {"c": 0.061, "perpendicular to c": 0.065}}}, "structure": {"cell": {"a": 2.875, "c": 11.766}, "sites": [["Cu", "1a", 0, 0, 0], ["Au", "1d", "1/3", "2/3", 0.5], ["Al", "2i", "2/3", "1/3", 0.2394], ["O", "2g", 0, 0, 0.158], ["O", "2h", "1/3", "2/3", 0.3198]], "relaxed_in": "r²SCAN", "starting_structure": "a calculated one from the Open Quantum Materials Database"}, "ground_state": {"method": "r²SCAN", "program": "dft", "energy_above_hull_meV_per_atom": 77, "magnetic_order": "none"}, "notes_on_the_results": {"notes": ["The zone's boundary is listed only where a wave doubles the cell. The softest mode there has 75% of its kinetic energy on Au, 13% on O and 11% on Al, and moves the atoms mostly perpendicular to c. Au moves furthest.", "The spectrum has no gap wider than 6 cm⁻¹."]}, "run_times": {"this_property": ["r²SCAN single point (8 atoms, 576 k-points): 13 s on 4 vCPUs (AMD EPYC).", "r²SCAN single point, 59 runs: from 10 s (8 atoms, 576 k-points) to 45 s (32 atoms, 144 k-points) on 16 vCPUs (AMD EPYC), summing to 27 min.", "r²SCAN DFPT permittivity and Born charges with their ground state (8 atoms, 300 k-points, further k-points of its own for the field's response): 29 s on 4 vCPUs (AMD EPYC).", "phonopy, phonon spectrum and thermal properties from given force constants (8 atoms): 2 s on 4 vCPUs (AMD EPYC).", "phonopy, phonon density of states from given force constants (8 atoms): 2 s on 4 vCPUs (AMD EPYC).", "phonopy, phonon dispersion from given force constants (8 atoms): 2 s on 4 vCPUs (AMD EPYC).", "Together these used 7.2 vCPU-hours."]}}